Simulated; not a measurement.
{"material": "amorphous Ge₁₉Sb₁₃Si₉Se₅₉", "family": "chalcogenide glasses", "design": {"Ge": 19, "As": 0, "Sb": 13, "Si": 9, "Ga": 0, "chalcogens": {"Se": 100}}, "nominal_atomic_percent": {"Ge": 19, "Sb": 13, "Si": 9, "Se": 59.0}, "method": "A learned potential (a NEP fitted to r²SCAN-D3) cooled 16 melts of about 400 atoms from 1400 K at 0.5 K/ps in LAMMPS. The melts were cooled under 0.1 GPa, which was then released. The densities and neighbours are the potential's, at 300 K, over the 16 that stayed amorphous. The mean coordination counts an atom's neighbours, which lie within 1.18 times the sum of the covalent radii. The neighbours are counted in the same way. The rest are means over small cells, which the potential quenched faster. r²SCAN-D3 in the DFT code relaxed the atoms without spin, in a cell whose volume the potential had set, and HSE06 was run on the result. A gap lies between a cell's highest filled and lowest empty levels at Γ. The gap without tail states leaves about four orbitals per hundred atoms out of each band. The formation energy is from the elements' crystals, with no correction. The quench is many orders of magnitude faster than any real melt's, and the glass has no hydrogen or pores, so a deposited film may be denser or lighter. This composition may crystallise or unmix when it is really melted. In tests r²SCAN-D3 lowered the potential's resting cells by 20 to 75 meV/atom, so the potential's structures are approximate.", "check_against_measurements": {"summary": "This method's density was compared with 44 bulk chalcogenide glasses. It was 5% low on average and 12% low at worst, and a change between any two was off by 4.4% (root mean square). Between like glasses of one series it did no better than keeping the volume of an atom constant. The error follows the composition, for a reason that is unchecked. Ge–As–Se glasses with at most 25% Ge and at least 60% Se were 6 to 10% too light and GeS₂ 12%, while selenides with 33 to 40% Ge were within 2%, glasses with Ga within about 3%, and tellurides 0 to 5% too light. The number density is the same quantity over the known mean mass, so it has the same errors. No deposited film was compared, and nor was any gap, formation energy or coordination number.", "properties": {"density": {"bar": "met", "least_change_taken_as_resolved": "13%"}, "number density": {"bar": "met", "least_change_taken_as_resolved": "13%"}}}, "density_g_per_cm3": {"mean": 4.343, "standard_error": 0.012}, "atoms_per_nm3": {"mean": 33.213, "standard_error": 0.092}, "mean_coordination": {"mean": 2.754, "standard_error": 0.005}, "formation_energy_ev_per_atom": {"mean": -0.232, "standard_error": 0.002}, "r2scan_gap_ev": {"mean": 1.041, "standard_error": 0.122}, "r2scan_gap_without_tail_states_ev": {"mean": 1.772, "standard_error": 0.024}, "hse06_gap_ev": {"mean": 1.41, "standard_error": 0.133}, "hse06_gap_without_tail_states_ev": {"mean": 2.22, "standard_error": 0.023}, "each_glass_density_g_per_cm3": [4.309, 4.28, 4.284, 4.372, 4.29, 4.35, 4.438, 4.411, 4.368, 4.355, 4.37, 4.345, 4.267, 4.324, 4.364, 4.364], "neighbours": {"Ge": {"Ge": {"number": 0.299, "distance_angstrom": 2.564}, "Sb": {"number": 0.135, "distance_angstrom": 2.763}, "Si": {"number": 0.001, "distance_angstrom": 2.379}, "Se": {"number": 3.14, "distance_angstrom": 2.475}}, "Sb": {"Ge": {"number": 0.197, "distance_angstrom": 2.763}, "Sb": {"number": 0.216, "distance_angstrom": 2.951}, "Se": {"number": 2.712, "distance_angstrom": 2.674}}, "Si": {"Ge": {"number": 0.002, "distance_angstrom": 2.379}, "Se": {"number": 3.998, "distance_angstrom": 2.293}}, "Se": {"Ge": {"number": 1.011, "distance_angstrom": 2.475}, "Sb": {"number": 0.597, "distance_angstrom": 2.674}, "Si": {"number": 0.61, "distance_angstrom": 2.293}}}, "small_cells": {"asked": 6, "relaxed": 6, "with_hse06": 6, "whose_relaxation_ended_early": 0, "with_crystalline_order": 0}, "run_times": ["a learned potential's quench at 0.5 K/ps in LAMMPS, 4 melts to a run, 4 runs (400 atoms): 6,946 to 8,369 s each on 4 vCPUs (AMD EPYC).", "a learned potential's quench of 6 small cells in LAMMPS (78 atoms): 274 s on 4 vCPUs (AMD EPYC).", "r²SCAN-D3 relaxation, 6 runs (78 to 79 atoms): 194 to 476 s each on 16 vCPUs (AMD EPYC).", "r²SCAN-D3 single point, 6 runs (78 to 79 atoms): 10 to 16 s each on 16 vCPUs (AMD EPYC, Intel Xeon).", "HSE06 single point, 6 runs (78 to 79 atoms): 28 to 48 s each on 16 vCPUs (AMD EPYC, Intel Xeon)."]}